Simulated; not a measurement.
{"formula": "K2Ni3S4", "space_group": "Fddd", "property": "refractive index and optical absorption", "method": {"name": "r²SCAN by independent particles, moved to HSE06's gap, without excitons, local fields, phonons or spin–orbit coupling", "program": "dft"}, "notes": ["The onsets share the error of HSE06's gap. In our tests on eight compounds of Cr, Fe, Co or Ni without moments, HSE06's gap was always wider than the measured one, by 0.5 to 2.3 eV, about as much as it lay above plain r²SCAN's.", "Coordinates of k are in the reciprocal axes of the conventional cell."], "caution": "Some of these results are doubtful; see the notes after them.", "structure": {"origin_choice": 2, "cell": {"a": 5.717, "b": 10.016, "c": 26.219}, "sites": [["K", "16g", 0.125, 0.125, 0.5458], ["Ni", "8a", 0.125, 0.125, 0.125], ["Ni", "16g", 0.125, 0.125, 0.3744], ["S", "32h", 0.121, 0.2912, 0.0699]], "relaxed_in": "r²SCAN", "starting_structure": "a measured one from the Crystallography Open Database"}, "values": {"refractive_index_at_long_wavelengths": 2.43, "electronic_permittivity": 5.9, "refractive_index_at_589_nm": 2.69, "refractive_index_at_589_nm_by_polarisation": {"along a": 2.72, "along b": 2.72, "along c": 2.63}, "birefringence_at_long_wavelengths": 0.135, "birefringence_at_589_nm": 0.092, "abbe_number": null, "onset_of_direct_absorption_at_1_per_μm_eV": 2.56, "onset_above_band_gap_eV": 0.36, "onset_of_direct_absorption_at_10_per_μm_eV": 2.84, "direct_absorption_at_589_nm_per_μm": 0, "efficiency_of_an_ideal_solar_cell_0.5_μm_thick_by_direct_absorption_percent": 9.9}, "ground_state": {"method": "r²SCAN", "program": "dft", "energy_above_hull_meV_per_atom": 0, "magnetic_order": "none"}, "notes_on_the_results": {"notes": ["The shift to HSE06's gap, of 1.35 eV, is probably set by d or f levels. It would then be false for the other transitions, and this spectrum far from the real one.", "Every transition is moved up by 1.35 eV, which makes the least direct gap 2.45 eV, as in HSE06. The band gap in HSE06 is 2.20 eV, and without phonons nothing is absorbed between the two.", "The transition across r²SCAN's least direct gap, at a point near k = (0.25, 0.75, 0), is forbidden or nearly so: its Kane energy 2|p|²/m is under 0.01 eV. The first transition at that point whose mean Kane energy is 1 eV or more lies 1.41 eV higher.", "Some polarisation reaches 1 per μm at 2.52 eV, and at 2.76 eV all of them do, a spread of 0.23 eV. By axis, it is first reached at 2.75 eV along a, 2.76 eV along b and 2.52 eV along c.", "Up to 9 eV, the mean ε₂, smoothed, has 6 peaks, of which the lowest in energy and the most prominent are 3.4 at 2.9 eV, 11 at 3.8 eV, 5.7 at 4.8 eV and 6.7 at 5.9 eV.", "The mean index rises by 0.3986 from 656 to 486 nm, for an Abbe number of 4.2, which doesn't count, since the crystal absorbs at or near those wavelengths.", "Sunlight (AM1.5G) offers 10.7 mA/cm² above the band gap of 2.20 eV, of which a film 500 nm thick on a mirror, with no reflection at its front, absorbs 5.7 by direct transitions. With only the radiative loss of a perfect absorber with that gap, a film's efficiency would be 9.9%. That is as uncertain as the absorption near the edge.", "The shift exceeds the gap that it corrects, so the strength of the absorption near the edge is uncertain.", "The remaining notes are on the crystal's structure and ground state.", "At its size, the gap in r²SCAN is typically 20 to 40% too narrow, by our tests, and can be under half the real one."], "on_the_method": {"known_error": "In our test on pyrite, in which so large a shift was set by d levels, this method put the edge of absorption over 1 eV too high."}}, "run_times": {"this_property": ["HSE06 single point with band energies (18 atoms, 50 k-points, bands at 8 k-points): 44 s on 32 vCPUs (AMD EPYC).", "r²SCAN single point with independent-particle optics, 2 runs (18 atoms, 96 k-points): 49 s (1 k-point for the optics, 56 empty bands) and 18 min (102 empty bands) on 4 vCPUs (AMD EPYC).", "Together these used 99 vCPU-minutes."]}}